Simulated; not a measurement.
{"formula": "Cs3BiO3", "space_group": "P2_13", "property": "surface energy and band edges", "of": {"face": "(1 0 0)", "termination": "O, with Cs at 0.24 Å, BiO at 0.37 Å and Cs2O at 2.42 Å beneath it as cut"}, "method": {"name": "r²SCAN+rVV10 on a slab, with HSE06 for the band edges that are marked so", "program": "dft", "known_error": "In our tests on ten faces, ionisation energies were on average 0.4 eV off in HSE06 and 0.8 in r²SCAN, and up to 1.1 and 1.7 too low (MgO), and seven faces' affinities 0.3 and 0.4 eV off on average, and up to 0.9 and 1.2; the surface energy is untested."}, "notes": ["The band edges are the crystal's own, and leave out the face's states in the gap.", "The cut isn't flat, but goes round some atoms.", "The cut breaks 12.0 Cs–O (2.85 to 3.17 Å) bonds per nm², for the two new faces together.", "The slab is bare and stoichiometric. A learned potential (PET-OMat) chose its cut and starting positions, from which r²SCAN+rVV10 relaxed it, with its middle held. A reconstruction may have been missed.", "The remaining notes are on the crystal's structure and ground state.", "Without spin–orbit coupling, a wide gap in r²SCAN+rVV10 of an oxide of Bi is typically within about 10% of the measured edge of absorption."], "caution": "Some of these results are doubtful; see the notes after them.", "values": {"surface_energy_J_per_m2": 0.46, "ionisation_energy_eV": 4.48, "electron_affinity_eV": 0.91, "ionisation_energy_hse06_eV": 4.96, "electron_affinity_hse06_eV": 0.68, "gap_at_face_eV": 2.46, "filled_surface_states_above_valence_top_eV": 0.56, "empty_surface_states_below_conduction_bottom_eV": 0.54, "tensile_surface_stress_averaged_over_directions_N_per_m": 0.2, "outer_atoms_move_out_from_slab_middle_A": {"O": -0.33}}, "structure": {"cell": {"a": 9.126}, "sites": [["Cs", "4a", 0.0289, 0.0289, 0.0289], ["Cs", "4a", 0.532, 0.532, 0.532], ["Cs", "4a", 0.7716, 0.7716, 0.7716], ["Bi", "4a", 0.2607, 0.2607, 0.2607], ["O", "12b", 0.0385, 0.255, 0.2979]], "relaxed_in": "r²SCAN+rVV10", "starting_structure": "a calculated one from the Materials Project", "slab": {"atoms": 84, "thickness_A": 27.4, "surface_cell": {"a": 9.13, "b": 9.13, "gamma": 90.0}}}, "ground_state": {"method": "r²SCAN+rVV10", "program": "dft", "energy_above_hull_meV_per_atom": 0, "magnetic_order": "none"}, "notes_on_the_results": {"notes": ["Those differ slightly, which adds to the error of any difference between the runs, and can by itself fail a check.", "The lowest of the face's empty states lies only 1.45 eV under the vacuum level, and so may reach well outside the face.", "The values leave out spin–orbit coupling, which takes the crystal's gap from 3.56 to 3.50 eV, and can move both band edges.", "Another cut of this face gives 0.4 J/m².", "The remaining notes are on the crystal's structure and ground state.", "Learned potentials relaxed some other structures of this formula and put them higher, and DFT didn't calculate them, so one may still be lower."]}, "run_times": {"this_property": ["The learned potential PET-OMat, first guess at the structure, which DFT may not use (28 atoms): 7 s on 4 vCPUs (Intel Xeon).", "The learned potential PET-OMat, screening and relaxations of candidate slabs, 5 runs: from 2.1 min (at most 128 atoms, 1 face) to 7.5 min (at most 128 atoms, 8 faces) on 16 vCPUs (AMD EPYC), summing to 19 min.", "r²SCAN+rVV10 relaxation in a fixed cell, 6 runs (4 k-points, cell with vacuum): from 36 s (56 atoms, 6 steps) to 2.1 min (84 atoms, 6 steps) on 16 vCPUs, summing to 9.0 min.", "r²SCAN+rVV10 single point, 12 runs: from 26 s (56 atoms, 2 k-points, cell with vacuum) to 6.4 min (168 atoms, 2 k-points, cell with vacuum) on 16 vCPUs (Intel Xeon), summing to 26 min.", "r²SCAN+rVV10 single point, 4 runs (28 atoms): from 31 s (3×3×3 k-mesh) to 68 s (20 k-points) on 4 vCPUs (Intel Xeon), summing to 3.2 min.", "r²SCAN+rVV10 single point (168 atoms, 15 k-points, cell with vacuum): 18 min on 32 vCPUs (Intel Xeon).", "r²SCAN+rVV10 single point with band energies, 3 runs (84 atoms, bands at 12 k-points, cell with vacuum): from 3.3 min (6 k-points) to 3.8 min (9 k-points) on 16 vCPUs (Intel Xeon), summing to 11 min.", "r²SCAN+rVV10 single point with band energies, 2 runs (28 atoms, bands at 1 k-point): 20 s (2×2×2 k-mesh) and 30 s (3×3×3 k-mesh) on 4 vCPUs (Intel Xeon).", "HSE06 single point with band energies (28 atoms, 2×2×2 k-mesh, bands at 1 k-point): 40 s on 16 vCPUs (AMD EPYC).", "HSE06 single point, 3 runs (56 atoms, cell with vacuum): from 88 s (2 k-points) to 3.6 min (4 k-points) on 16 vCPUs (Intel Xeon), summing to 7.5 min.", "r²SCAN+rVV10 single point, 2 runs (84 atoms, cell with vacuum): 4.9 min (4 k-points) and 17 min (25 k-points) on 16 vCPUs (Intel Xeon).", "Together these used 35 vCPU-hours.", "These runs were for 5 cuts of its faces together."]}}